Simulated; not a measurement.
{"series": "On surfaces of AlF₃, a metal atom takes 3 OiPr in exchange for the surface's halide", "what_changes": "the face or the site", "about": "These values are gathered from the members' own records, and the series may have further members that aren't given here. A pair of members is compared in the methods that have both. The methods disagree on it if two put it in opposite orders, each by more than any stated margin, and it's otherwise too close to tell if one is within that margin. Signs are counted likewise. A percentage is null where the mean size is within the margin. Agreement between methods doesn't show that they're right.", "quantities": [{"quantity": "the energy to take up the last ligand from its acid, in eV", "methods_and_checks": ["A model of a step in thermal atomic layer etching. Materials and reagents are varied systematically, so this pair needn't be a known or workable etch. Each value is the energy of its equation's right side less the left, so a large positive one is a very unfavourable step. What isn't in square brackets is a gas. Each gas is the one written molecule, though some would condense or form dimers, as those of Al and Ga do strongly. Plane-wave PAW DFT, with no zero-point terms. Learned potentials proposed the structures, r²SCAN+rVV10 converged them, and any other method is a single point on those. RPBE has no dispersion term, so can put a state that dispersion binds, as it does a large adsorbed molecule, far too high. This sort missed our check against the temperatures at which chlorosilanes and TiCl₄ begin to etch fluoride powders, which tests only an order. Over 17 cases, the energy of an atom's whole removal from one flat face in r²SCAN+rVV10 put 28 of 38 like pairs (74%) in the measured order, where the mark was 75% and chance gives 50%. Those cases rest on seven slabs, and no other ligand or sort of surface was tested. With two or more ligands on the atom, one search alone can miss a far lower form. "], "members": [{"member": "α-AlF₃(01-12) at its fivefold site", "note": "[Al with 2 OiPr] + iPrOH → [Al with 3 OiPr] + HF. With 2 OiPr, 1 of the surface's own F has gone to a new site, and that state's energy includes this, on which the methods can differ much. With 3 OiPr, the Al atom has moved 3.3 Å from its site, and is already partly removed. OiPr is isopropoxide. By a learned potential, the surface with 3 OiPr on its Al atom and 3 F fewer is metastable by about 1.1 eV.", "r²SCAN+rVV10": 0.89, "HSE06-D3(BJ)": 0.74, "rev-vdW-DF2": 0.72, "RPBE": 0.94, "ωB97M-V": 0.8}, {"member": "α-AlF₃(01-12) at its sixfold site", "note": "[Al with 2 OiPr] + iPrOH → [Al with 3 OiPr] + HF. With 3 OiPr, the Al atom has moved 3.1 Å from its site, and is already partly removed. OiPr is isopropoxide. By a learned potential, the surface with 3 OiPr on its Al atom and 3 F fewer is metastable by about 0.8 eV.", "r²SCAN+rVV10": 1.14, "HSE06-D3(BJ)": 0.86, "rev-vdW-DF2": 0.79, "RPBE": 0.45, "ωB97M-V": 0.95}, {"member": "α-AlF₃(01-12) with one added AlF₃ unit", "note": "[Al with 2 OiPr] + iPrOH → [Al with 3 OiPr] + HF. OiPr is isopropoxide.", "r²SCAN+rVV10": 0.29, "HSE06-D3(BJ)": 0.25, "rev-vdW-DF2": 0.29, "RPBE": 1.09, "ωB97M-V": 0.19}], "agreement": {"margin": 0.03, "all methods but RPBE": {"on_each_member's_sign": {"agree": 3, "disagree": 0}, "on_each_pair's_order": {"agree": 3, "disagree": 0}}, "all methods": {"on_each_member's_sign": {"agree": 3, "disagree": 0}, "on_each_pair's_order": {"agree": 0, "disagree": 3}}, "HSE06-D3(BJ) against r²SCAN+rVV10": {"on_each_member's_sign": {"agree": 3, "disagree": 0}, "on_each_pair's_order": {"agree": 3, "disagree": 0}, "mean_difference": -0.157, "mean_absolute_difference_as_percent_of_the_mean_size": 20.3, "mean_absolute_difference_in_changes_between_members_as_percent_of_their_mean_size": 28.2}, "rev-vdW-DF2 against r²SCAN+rVV10": {"on_each_member's_sign": {"agree": 3, "disagree": 0}, "on_each_pair's_order": {"agree": 3, "disagree": 0}, "mean_difference": -0.173, "mean_absolute_difference_as_percent_of_the_mean_size": 22.4, "mean_absolute_difference_in_changes_between_members_as_percent_of_their_mean_size": 41.2}, "ωB97M-V against r²SCAN+rVV10": {"on_each_member's_sign": {"agree": 3, "disagree": 0}, "on_each_pair's_order": {"agree": 3, "disagree": 0}, "mean_difference": -0.127, "mean_absolute_difference_as_percent_of_the_mean_size": 16.4, "mean_absolute_difference_in_changes_between_members_as_percent_of_their_mean_size": 11.8}, "RPBE against r²SCAN+rVV10": {"on_each_member's_sign": {"agree": 3, "disagree": 0}, "on_each_pair's_order": {"agree": 0, "disagree": 3}, "mean_difference": 0.0533, "mean_absolute_difference_as_percent_of_the_mean_size": 66.4, "mean_absolute_difference_in_changes_between_members_as_percent_of_their_mean_size": 175.3}}}, {"quantity": "the energy for the atom to leave with its ligands, in eV", "methods_and_checks": ["A model of a step in thermal atomic layer etching. Materials and reagents are varied systematically, so this pair needn't be a known or workable etch. Each value is the energy of its equation's right side less the left, so a large positive one is a very unfavourable step. What isn't in square brackets is a gas. Each gas is the one written molecule, though some would condense or form dimers, as those of Al and Ga do strongly. Plane-wave PAW DFT, with no zero-point terms. Learned potentials proposed the structures, r²SCAN+rVV10 converged them, and any other method is a single point on those. RPBE has no dispersion term, so can put a state that dispersion binds, as it does a large adsorbed molecule, far too high. This sort missed our check against the temperatures at which chlorosilanes and TiCl₄ begin to etch fluoride powders, which tests only an order. Over 17 cases, the energy of an atom's whole removal from one flat face in r²SCAN+rVV10 put 28 of 38 like pairs (74%) in the measured order, where the mark was 75% and chance gives 50%. Those cases rest on seven slabs, and no other ligand or sort of surface was tested. With two or more ligands on the atom, one search alone can miss a far lower form. "], "members": [{"member": "α-AlF₃(01-12) at its fivefold site", "note": "[Al with 3 OiPr] → [vacancy] + Al(OiPr)₃. With 3 OiPr, the Al atom has moved 3.3 Å from its site, and is already partly removed. By a learned potential, the surface with 3 OiPr on its Al atom and 3 F fewer is metastable by about 1.1 eV. In r²SCAN+rVV10 the vacancy can heal by 0.7 eV.", "r²SCAN+rVV10": 5.36, "HSE06-D3(BJ)": 4.93, "rev-vdW-DF2": 4.58, "RPBE": 1.78, "ωB97M-V": 5.32}, {"member": "α-AlF₃(01-12) at its sixfold site", "note": "[Al with 3 OiPr] → [vacancy] + Al(OiPr)₃. With 3 OiPr, the Al atom has moved 3.1 Å from its site, and is already partly removed. By a learned potential, the surface with 3 OiPr on its Al atom and 3 F fewer is metastable by about 0.8 eV. In r²SCAN+rVV10 the vacancy can heal by 0.8 eV.", "r²SCAN+rVV10": 5.76, "HSE06-D3(BJ)": 5.42, "rev-vdW-DF2": 5.03, "RPBE": 2.71, "ωB97M-V": 5.7}, {"member": "α-AlF₃(01-12) with one added AlF₃ unit", "note": "[Al with 3 OiPr] → [vacancy] + Al(OiPr)₃.", "r²SCAN+rVV10": 4.95, "HSE06-D3(BJ)": 4.59, "rev-vdW-DF2": 4.2, "RPBE": 1.34, "ωB97M-V": 4.94}], "agreement": {"margin": 0.03, "all methods but RPBE": {"on_each_member's_sign": {"agree": 3, "disagree": 0}, "on_each_pair's_order": {"agree": 3, "disagree": 0}}, "all methods": {"on_each_member's_sign": {"agree": 3, "disagree": 0}, "on_each_pair's_order": {"agree": 3, "disagree": 0}}, "HSE06-D3(BJ) against r²SCAN+rVV10": {"on_each_member's_sign": {"agree": 3, "disagree": 0}, "on_each_pair's_order": {"agree": 3, "disagree": 0}, "mean_difference": -0.377, "mean_absolute_difference_as_percent_of_the_mean_size": 7.0, "mean_absolute_difference_in_changes_between_members_as_percent_of_their_mean_size": 11.1}, "rev-vdW-DF2 against r²SCAN+rVV10": {"on_each_member's_sign": {"agree": 3, "disagree": 0}, "on_each_pair's_order": {"agree": 3, "disagree": 0}, "mean_difference": -0.753, "mean_absolute_difference_as_percent_of_the_mean_size": 14.1, "mean_absolute_difference_in_changes_between_members_as_percent_of_their_mean_size": 6.2}, "ωB97M-V against r²SCAN+rVV10": {"on_each_member's_sign": {"agree": 3, "disagree": 0}, "on_each_pair's_order": {"agree": 3, "disagree": 0}, "mean_difference": -0.0367, "mean_absolute_difference_as_percent_of_the_mean_size": 0.7, "mean_absolute_difference_in_changes_between_members_as_percent_of_their_mean_size": 6.2}, "RPBE against r²SCAN+rVV10": {"on_each_member's_sign": {"agree": 3, "disagree": 0}, "on_each_pair's_order": {"agree": 3, "disagree": 0}, "mean_difference": -3.41, "mean_absolute_difference_as_percent_of_the_mean_size": 63.7, "mean_absolute_difference_in_changes_between_members_as_percent_of_their_mean_size": 69.1}}}, {"quantity": "the energy of the whole removal from this site, in eV", "methods_and_checks": ["A model of a step in thermal atomic layer etching. Materials and reagents are varied systematically, so this pair needn't be a known or workable etch. Each value is the energy of its equation's right side less the left, so a large positive one is a very unfavourable step. What isn't in square brackets is a gas. Each gas is the one written molecule, though some would condense or form dimers, as those of Al and Ga do strongly. Plane-wave PAW DFT, with no zero-point terms. Learned potentials proposed the structures, r²SCAN+rVV10 converged them, and any other method is a single point on those. RPBE has no dispersion term, so can put a state that dispersion binds, as it does a large adsorbed molecule, far too high. This sort missed our check against the temperatures at which chlorosilanes and TiCl₄ begin to etch fluoride powders, which tests only an order. Over 17 cases, the energy of an atom's whole removal from one flat face in r²SCAN+rVV10 put 28 of 38 like pairs (74%) in the measured order, where the mark was 75% and chance gives 50%. Those cases rest on seven slabs, and no other ligand or sort of surface was tested. With two or more ligands on the atom, one search alone can miss a far lower form. "], "members": [{"member": "α-AlF₃(01-12) at its fivefold site", "note": "[surface] + 3 iPrOH → [vacancy] + Al(OiPr)₃ + 3 HF. In r²SCAN+rVV10 the vacancy can heal by 0.7 eV.", "r²SCAN+rVV10": 7.18, "HSE06-D3(BJ)": 6.62, "rev-vdW-DF2": 6.18, "RPBE": 4.99, "ωB97M-V": 6.88}, {"member": "α-AlF₃(01-12) at its sixfold site", "note": "[surface] + 3 iPrOH → [vacancy] + Al(OiPr)₃ + 3 HF. In r²SCAN+rVV10 the vacancy can heal by 0.8 eV.", "r²SCAN+rVV10": 7.25, "HSE06-D3(BJ)": 6.69, "rev-vdW-DF2": 6.24, "RPBE": 5.07, "ωB97M-V": 6.94}, {"member": "α-AlF₃(01-12) with one added AlF₃ unit", "note": "[surface] + 3 iPrOH → [vacancy] + Al(OiPr)₃ + 3 HF.", "r²SCAN+rVV10": 5.0, "HSE06-D3(BJ)": 4.58, "rev-vdW-DF2": 4.28, "RPBE": 3.57, "ωB97M-V": 4.73}], "agreement": {"margin": 0.03, "all methods but RPBE": {"on_each_member's_sign": {"agree": 3, "disagree": 0}, "on_each_pair's_order": {"agree": 3, "disagree": 0}}, "all methods": {"on_each_member's_sign": {"agree": 3, "disagree": 0}, "on_each_pair's_order": {"agree": 3, "disagree": 0}}, "HSE06-D3(BJ) against r²SCAN+rVV10": {"on_each_member's_sign": {"agree": 3, "disagree": 0}, "on_each_pair's_order": {"agree": 3, "disagree": 0}, "mean_difference": -0.513, "mean_absolute_difference_as_percent_of_the_mean_size": 7.9, "mean_absolute_difference_in_changes_between_members_as_percent_of_their_mean_size": 6.2}, "rev-vdW-DF2 against r²SCAN+rVV10": {"on_each_member's_sign": {"agree": 3, "disagree": 0}, "on_each_pair's_order": {"agree": 3, "disagree": 0}, "mean_difference": -0.91, "mean_absolute_difference_as_percent_of_the_mean_size": 14.1, "mean_absolute_difference_in_changes_between_members_as_percent_of_their_mean_size": 12.9}, "ωB97M-V against r²SCAN+rVV10": {"on_each_member's_sign": {"agree": 3, "disagree": 0}, "on_each_pair's_order": {"agree": 3, "disagree": 0}, "mean_difference": -0.293, "mean_absolute_difference_as_percent_of_the_mean_size": 4.5, "mean_absolute_difference_in_changes_between_members_as_percent_of_their_mean_size": 1.8}, "RPBE against r²SCAN+rVV10": {"on_each_member's_sign": {"agree": 3, "disagree": 0}, "on_each_pair's_order": {"agree": 3, "disagree": 0}, "mean_difference": -1.93, "mean_absolute_difference_as_percent_of_the_mean_size": 29.9, "mean_absolute_difference_in_changes_between_members_as_percent_of_their_mean_size": 33.8}}}]}